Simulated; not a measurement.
{"formula": "PrScO3", "space_group": "Pnma", "property": "relaxed structure and ground state", "method": {"name": "PBEsol", "program": "VASP 6.6.1", "in_general": "The crystal is relaxed with density functional theory in VASP, a plane-wave PAW code, using PBEsol, a GGA functional, with spin. DFT starts from a learned potential's guess (PET-MAD or PET-OMat) where that lies near the starting structure, and from the starting structure too where the guess goes far. A few collinear magnetic orders are tried wherever a moment survives, and the relaxation keeps the starting symmetry unless such an order lowers it. All this is at 0 K, for perfectly ordered crystals, without zero-point energy, spin–orbit coupling, a Hubbard U or long-range dispersion forces. VASP gives the energies, forces and stresses, and our own optimiser moves the atoms and the cell, with the stress corrected for the finite cutoff.", "caveats": ["Holding 4f in the core can leave false steps in formation energy against La and Lu, which keep it in the valence. We haven't measured them in PBEsol. A frozen 4f shell overstates the lanthanides' contraction. In our r²SCAN tests against measured cells, insulators' volumes were typically 2% too large with Pr or Nd and 1 to 2% too small with Dy to Tm, against 0.5% too large with Y, La or Lu.", "Our PAW files hold the 4f electrons of Pr in the core, as those of a trivalent ion, so its 4f moments and levels are left out unless a method treats that shell by name."]}, "notes": ["Pr is calculated as trivalent, with its 4f electrons held in the core, so their moment and levels are left out.", "Holding 4f in the core can leave false steps in formation energy against La and Lu, which keep it in the valence. We haven't measured them in PBEsol. A frozen 4f shell overstates the lanthanides' contraction. In our r²SCAN tests against measured cells, insulators' volumes were typically 2% too large with Pr or Nd and 1 to 2% too small with Dy to Tm, against 0.5% too large with Y, La or Lu."], "structure": {"cell": {"a": 5.778, "b": 8.001, "c": 5.579}, "sites": [["Pr", "4c", 0.0546, 0.25, 0.4848], ["Sc", "4a", 0, 0, 0], ["O", "4c", 0.4626, 0.25, 0.6051], ["O", "8d", 0.2021, 0.556, 0.7015]], "relaxed_in": "PBEsol", "starting_structure": "a measured one from the Crystallography Open Database", "before_relaxation": {"space_group": "Pnma", "cell": {"a": 5.78, "b": 8.025, "c": 5.608}, "sites": [["Pr", "4c", 0.0507, 0.25, 0.4879], ["Sc", "4a", 0, 0, 0], ["O", "4c", 0.4605, 0.25, 0.6052], ["O", "8d", 0.1992, 0.5555, 0.6977]]}}, "values": {"volume_Å3_per_atom": 12.9, "density_g_per_cm3": 6.02, "formation_energy_eV_per_atom": -3.555, "band_gap_eV": 4.33, "least_direct_gap_eV": 4.33, "magnetic_order_without_4f_moments": "none"}, "measured": ["Measured at 298 K: a = 5.780 Å, b = 8.025 Å and c = 5.608 Å (Gesing et al., Zeitschrift für Kristallographie - New Crystal Structures 224, 365, 2009; COD 8103032). The relaxed volume is 0.8% smaller. In the measured cell, the relaxed fractional coordinates put every atom within 0.03 Å of its measured place."], "notes_on_the_results": {"notes": ["Relaxed PrScO₃: space group Pnma, 20 atoms in the primitive cell, 12.90 Å³ per atom, 6.02 g/cm³", "Neighbours: Pr has 8 O at 2.35 to 2.86 Å [1 more O at 3.33 Å]. Sc has 6 O (2 at 2.08 and 4 at 2.10 Å) [ScO₆ octahedron]. O1 has 2 Sc at 2.10 Å (145° apart) and 2 Pr at 2.35 and 2.45 Å. O2 has 2 Sc at 2.08 and 2.10 Å (147° apart) and 3 Pr (1 at 2.39, 1 at 2.62 and 1 at 2.86 Å). The shortest Pr–Sc distance is 3.26 Å and Pr–Pr 3.90 Å.", "Formation energy: −3.555 eV per atom, from double hcp Pr (space group P6_3/mmc), hcp Sc (space group P6_3/mmc) and O₂ molecules.", "Magnetism: no moments survive from a start with parallel spins. Pr's 4f moment is left out, since its 4f electrons are held in the core.", "Band gap (PBEsol): 4.33 eV, direct, at Γ."]}, "run_times": {"this_calculation": ["VASP, PBEsol single point, 2 runs (20 atoms): 61 s (90 k-points) and 66 s (24 k-points, spin-polarised, light settings) on 32 vCPUs (AMD EPYC).", "The learned potential PET-OMat, finite-difference Hessian to precondition DFT's relaxation (20 atoms): 11 s on 4 vCPUs (AMD EPYC).", "VASP, PBEsol relaxation (20 atoms, 24 k-points, 3 steps): 93 s on 32 vCPUs (AMD EPYC).", "VASP, PBEsol single point with band energies (20 atoms, 36 k-points, bands at 96 k-points): 2.6 min on 32 vCPUs (AMD EPYC).", "Together these used 3.4 vCPU-hours."]}}